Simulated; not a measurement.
{"formula": "Ag3VSe4", "space_group": "P-43m", "property": "Raman spectrum", "method": {"name": "harmonic modes at Γ, from force constants by displacements in r²SCAN+rVV10, and Born charges and Raman tensors by perturbation theory in r²SCAN, with Placzek's formula for a powder's areas at 532 nm and 300 K, off resonance", "program": "The DFT code, with our own scripts for the modes, their symmetries and their areas", "known_error": "In our tests on 40 insulators, half of 110 measured Raman lines were met within 1.4%, and nine in ten within 7%; the line of largest area was the one that is measured strongest in 8 of 10 crystals (whose spectra we took from memory), and no efficiency was set against a measured one."}, "notes": ["Strongest means of largest area. Widths aren't calculated, and a narrow line may stand taller.", "Only a few kinds of bond are examined in naming a mode's motion, so it may also stretch others.", "Polar modes are given at their transverse frequencies, with only the Raman area that is scattered within about 15 cm⁻¹ of those. Their longitudinal and oblique waves scatter at other frequencies, and are left out of the lines, the total and the shares.", "Stability away from Γ wasn't calculated.", "The remaining notes are on the crystal's structure and ground state.", "r²SCAN+rVV10 puts Cu's and Ag's filled d levels too high, so such a compound's gap is typically 0.6 to 1.1 eV too narrow, and can close."], "caution": "Some of these results are doubtful; see the notes after them.", "structure": {"cell": {"a": 6.086}, "sites": [["Ag", "3c", 0, 0.5, 0.5], ["V", "1b", 0.5, 0.5, 0.5], ["Se", "4e", 0.2734, 0.2734, 0.2734]], "relaxed_in": "r²SCAN+rVV10", "starting_structure": "a calculated one, made by putting other elements into a structure from the Materials Project or the Crystallography Open Database and relaxing it with the learned potential PET-OMat"}, "values": {"lines_allowed_by_symmetry": 6, "strongest_line_cm-1": 186, "strongest_line_percent_of_area": 40, "strongest_line_efficiency_1e-9_per_cm_per_sr": 3100, "total_efficiency_1e-9_per_cm_per_sr": 7800, "lines": [{"frequency_cm-1": 95, "symmetry": "T2", "area_percent_of_strongest": "<1", "kinetic_energy_and_motion": "Ag 66%, Se 33%"}, {"frequency_cm-1": 124, "symmetry": "T2", "area_percent_of_strongest": 46, "kinetic_energy_and_motion": "Ag 56%, Se 29%"}, {"frequency_cm-1": 186, "symmetry": "E", "area_percent_of_strongest": 100, "kinetic_energy_and_motion": "Se 100%"}, {"frequency_cm-1": 198, "symmetry": "T2", "area_percent_of_strongest": "<1", "kinetic_energy_and_motion": "Se 70%, Ag 29%"}, {"frequency_cm-1": 208, "symmetry": "A1", "area_percent_of_strongest": 86, "kinetic_energy_and_motion": "Se 100%"}, {"frequency_cm-1": 306, "symmetry": "T2", "area_percent_of_strongest": 18, "kinetic_energy_and_motion": "V 76%, Se 22%; stretches V–Se"}], "optical_modes_by_where_symmetry_allows_them": {"Raman": "A1 + E", "Raman and infrared": "4T2", "neither Raman nor infrared": "2T1"}, "mean_electronic_permittivity": 6.24}, "ground_state": {"method": "r²SCAN+rVV10", "program": "dft", "energy_above_hull_meV_per_atom": 66, "magnetic_order": "none"}, "notes_on_the_results": {"notes": ["The line at 208 cm⁻¹ is 86% as strong as the strongest, so a small error could make them change places.", "With a least direct gap of only 0.99 eV in r²SCAN+rVV10, the Raman strengths are rough, and in our test a gap of 1.2 eV gave ZnO the wrong strongest line. They grow fast as a gap narrows, so any error in the gap shows in them, and a laser of 2.33 eV that is near the real gap, or above it, gives other strengths, by resonance.", "The remaining notes are on the crystal's structure and ground state.", "The crystal's relaxation began in space group Cmm2 with 8 atoms in the primitive cell, and ended within 0.03 Å of the higher symmetry of space group P-43m."]}, "run_times": {"this_property": ["r²SCAN+rVV10 finite-difference Γ-point phonons with their ground state (8 atoms, 96 k-points): 62 s on 16 vCPUs (AMD EPYC).", "r²SCAN DFPT permittivity and Born charges with their ground state (8 atoms, 96 k-points, further k-points of its own for the field's response): 31 s on 16 vCPUs (AMD EPYC).", "r²SCAN DFPT Raman tensors and χ⁽²⁾ with their ground state (8 atoms, 4×4×4 k-mesh, 5×5×5 k-mesh for the density and further k-points of its own for the field's response): 2.6 min on 16 vCPUs (AMD EPYC).", "Together these used 66 vCPU-minutes."]}}